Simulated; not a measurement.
{"formula": "ScAgAuZn", "space_group": "F-43m", "property": "plasma frequency and Fermi velocity", "method": {"name": "r²SCAN", "program": "The DFT code and BoltzTraP2 26.3.1", "known_error": "In our tests on 28 metals, its plasma frequencies missed the measured ones by 13% in the median and were mostly too high, most of all in the magnets Fe and FeSn, at 1.7 and 2.6 times the measured."}, "notes": ["BoltzTraP2 interpolated the bands from 256 irreducible k-points. The sums over the Fermi surface are at 300 K, without spin–orbit coupling. The plasma frequency is Drude's, unscreened. All electrons are taken to have one mean free path λ, which isn't calculated. Correlations that make electrons heavier are left out."], "values": {"plasma_frequency_eV": 5.8, "rms_fermi_velocity_1e5_m_per_s": 6.63, "resistivity_times_mean_free_path_1e-16_ohm_m2": 10.2}, "structure": {"cell": {"a": 6.518}, "sites": [["Sc", "4a", 0, 0, 0], ["Ag", "4c", 0.25, 0.25, 0.25], ["Au", "4d", 0.75, 0.75, 0.75], ["Zn", "4b", 0.5, 0.5, 0.5]], "relaxed_in": "r²SCAN", "starting_structure": "a calculated one from the Open Quantum Materials Database"}, "ground_state": {"method": "r²SCAN", "program": "dft", "energy_above_hull_meV_per_atom": 51, "magnetic_order": "none"}, "notes_on_the_results": {"notes": ["On their own k-mesh, these sums have 0.51 states per eV and atom at the Fermi level."]}, "run_times": {"this_property": ["r²SCAN single point with band energies, 5 runs (4 atoms, 9×9×9 k-mesh): from 6 s (bands at 45 k-points) to 14 s (bands at 320 k-points) on 4 vCPUs (AMD EPYC), summing to 50 s.", "BoltzTraP2, band interpolation and Boltzmann transport, 3 runs (4 atoms, 4 bands): from 7 s (45 irreducible k-points) to 10 s (256 irreducible k-points) on 4 vCPUs (AMD EPYC), summing to 26 s.", "Together these used 5.1 vCPU-minutes."]}}